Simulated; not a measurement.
{"conductor": "Ir (fcc)", "boundary": "Σ7 (321)[-111] symmetric tilt boundary", "disorientation_deg": 38.2, "guest": "Mg", "series": ["The resistance that guests add to the Σ7 (321)[-111] symmetric tilt boundary of Ir (fcc)", "The resistance that Mg adds to conductors' grain boundaries"], "method": "Landauer transmission at zero bias between two semi-infinite perfect crystals, from plane-wave PAW DFT in our DFT code, in r²SCAN, PBEsol, LAK (the meta-GGA of Lebeda, Aschebrock and Kümmel) and PBEsol+SOC (with spin–orbit coupling), all on one structure. The junction's potential comes from a slab of 94 atoms, with about 15 Å or more of each crystal, k-points that span 38 Å or more, a Gaussian smearing of 0.1 eV and no search for lower electronic states. Each crystal's potential comes from a bulk run of its own. The plane waves fade out smoothly around 570 eV in r²SCAN, 330 eV in PBEsol, 570 eV in LAK and 330 eV in PBEsol+SOC. The conductance per area, G, is averaged over the electrons' energies at 300 K, with the atoms at rest, and is summed over 526 inequivalent k-points in r²SCAN, which the program refined. With G₁ and G₂ the perfect crystals' ballistic conductances, the specific resistance is 1/G − (1/G₁ + 1/G₂)/2, a formula that takes the arriving electrons' directions to be randomised. 1 fΩ m² is 10⁻¹⁵ Ω m². Those sizes and methods are of the cell with 3.62 guests per nm². The clean boundary has the same cutoffs, in its own repeat.", "structure_found_by": "The clean boundary is flat, ordered and at 0 K. 1,725 trials on interatomic potentials, ranked by the learned potential PET-MAD, proposed its forms. r²SCAN relaxed the best in a periodic bicrystal, whose boundaries are about 13 Å apart, and this is the lowest that ended soundly, or the simplest that ties with it. It was then set between two perfect crystals at r²SCAN's lattice, which were held at the offset of that bicrystal's grains, and r²SCAN relaxed the 19 Å between them again, in a slab with about 7 Å or more of each. At 1.21 guests per nm², a learned potential proposed the guest's sites, r²SCAN relaxed 6 of them, and the lowest sound one was taken. Each denser cell starts from that site in a smaller repeat, with no new search, so it needn't be the lowest form at its coverage, and whether it would form wasn't calculated. Every cell was relaxed as a bicrystal with guests at one of its two boundaries, whose grains could part and slide, and then between perfect crystals as the clean one was. The guests are an ordered array, and not a random one. The dilute guest had no moment over 0.1 μB, so no cell has spin.", "tests": "On 15 ordered grain boundaries in 11 conductors, 25 Å of each crystal in the slab changed the resistance by at most 0.5%. Relaxing a region about 10 Å thicker around each of those boundaries changed its resistance by at most 2%. As a second code, SIESTA with TBtrans repeated 200 of our smaller ordered boundaries in PBEsol, on the same structures and by the same formula. Of those, 95 had a guest, and 183 were drawn at random. It gave no result on 2 more. Our DFT code's whole resistance differed from SIESTA's by a median 1.3%, and by at most 20%. In seven null tests, in which the guest was the host's own atom in a shaken supercell, the resistance came within 1.5% of the clean boundary's, and our margin for a real change is twice that. Without the refined run, what the guests add in the main method moved by a median 0.2% of the clean boundary's resistance, and by at most 3%, in 51 cells of 19 cases. A null test at copper's coherent twin was then 3.6% off, so without that run the margin is 7% at a boundary that reflects under a tenth.", "lab_check": "We found no usable measurement of what a known amount of an impurity adds to a boundary's resistance. On elemental metals' clean boundaries this method missed its lab check, as in earlier studies, since real polycrystals resisted up to several times as much.", "the_dilute_site": {"about": "In r²SCAN, PBEsol and RPBE, on r²SCAN's structures, scaled to each method's lattice, at a fixed length and at 0 K. A negative energy favours the boundary over the guest's lowest site in the bulk. In 20 tests, twice the area moved such an energy by about 0.04 eV on average (3 to 6% of the mean size), and by 0.2 eV at most. The lab check above isn't of these energies.", "sort": "in place of Ir", "distance_from_the_boundary's_plane_A": 1.82, "segregation_energy_eV": {"r²SCAN": -0.17, "PBEsol": -0.19, "RPBE": -0.2}}, "by_coverage": [{"guests_per_nm2": 1.21, "guests'_spacing_along_their_rows_and_between_those_A": [8.6, 9.6], "doubts": ["Some of these results are doubtful; see the notes after them."], "results": {"r²SCAN": {"specific_resistance_fOhm_m2": 0.789, "conductance_per_fOhm_m2": 0.7764, "perfect_crystal's_ballistic_conductance_per_fOhm_m2": 2.0, "percent_of_channels_reflected": 61.2, "program's_estimate_of_the_k_sum's_error_in_the_conductance_percent": 1.0}, "PBEsol": {"specific_resistance_fOhm_m2": 0.759, "conductance_per_fOhm_m2": 0.7974, "perfect_crystal's_ballistic_conductance_per_fOhm_m2": 2.02, "percent_of_channels_reflected": 60.5, "program's_estimate_of_the_k_sum's_error_in_the_conductance_percent": 0.9}, "LAK": {"specific_resistance_fOhm_m2": 0.848, "conductance_per_fOhm_m2": 0.7378, "perfect_crystal's_ballistic_conductance_per_fOhm_m2": 1.97, "percent_of_channels_reflected": 62.6, "program's_estimate_of_the_k_sum's_error_in_the_conductance_percent": 1.0}, "PBEsol+SOC": {"specific_resistance_fOhm_m2": 0.784, "conductance_per_fOhm_m2": 0.7651, "perfect_crystal's_ballistic_conductance_per_fOhm_m2": 1.91, "percent_of_channels_reflected": 60.0, "program's_estimate_of_the_k_sum's_error_in_the_conductance_percent": 0.9}}, "clean_boundary's_specific_resistance_fOhm_m2": {"r²SCAN": 0.755, "PBEsol": 0.724, "LAK": 0.816, "PBEsol+SOC": 0.743}, "added_resistance_fOhm_m2": {"r²SCAN": 0.034, "PBEsol": 0.035, "LAK": 0.031, "PBEsol+SOC": 0.041}, "added_as_percent_of_the_clean": {"r²SCAN": 4, "PBEsol": 5, "LAK": 4, "PBEsol+SOC": 6}, "agreement": "All 4 methods with a value have it raise the resistance, by 4% to 6%.", "in_r²SCAN": {"guest's_neighbours_within_1.25_times_its_shortest_bonds_A": {"Ir": [2.68, 2.69, 2.7, 2.73, 2.77, 2.79, 2.8, 2.8, 2.82, 2.85, 2.91, 3.1]}, "widening_over_the_clean_boundary_A": 0.02, "grains'_slide_from_the_start_A": 0.07, "largest_change_in_a_distance_under_3.5_A_from_the_start_A": 0.03, "guest's_Bader_charge_e": 1.65}, "notes_on_the_results": {"doubts": ["In r²SCAN and PBEsol and LAK and PBEsol+SOC this cell or the clean one lacks the second, refined self-consistent run, so their difference is less sure."]}}, {"guests_per_nm2": 3.62, "guests'_spacing_along_their_rows_and_between_those_A": [4.7, 5.9], "doubts": ["Some of these results are doubtful; see the notes after them."], "results": {"r²SCAN": {"specific_resistance_fOhm_m2": 0.898, "conductance_per_fOhm_m2": 0.7159, "perfect_crystal's_ballistic_conductance_per_fOhm_m2": 2.0, "percent_of_channels_reflected": 64.3, "program's_estimate_of_the_k_sum's_error_in_the_conductance_percent": 0.8}, "PBEsol": {"specific_resistance_fOhm_m2": 0.863, "conductance_per_fOhm_m2": 0.7358, "perfect_crystal's_ballistic_conductance_per_fOhm_m2": 2.02, "percent_of_channels_reflected": 63.5, "program's_estimate_of_the_k_sum's_error_in_the_conductance_percent": 0.9}, "LAK": {"specific_resistance_fOhm_m2": 0.956, "conductance_per_fOhm_m2": 0.6838, "perfect_crystal's_ballistic_conductance_per_fOhm_m2": 1.97, "percent_of_channels_reflected": 65.4, "program's_estimate_of_the_k_sum's_error_in_the_conductance_percent": 0.8}, "PBEsol+SOC": {"specific_resistance_fOhm_m2": 0.895, "conductance_per_fOhm_m2": 0.7049, "perfect_crystal's_ballistic_conductance_per_fOhm_m2": 1.91, "percent_of_channels_reflected": 63.1, "program's_estimate_of_the_k_sum's_error_in_the_conductance_percent": 0.9}}, "clean_boundary's_specific_resistance_fOhm_m2": {"r²SCAN": 0.755, "PBEsol": 0.724, "LAK": 0.816, "PBEsol+SOC": 0.743}, "added_resistance_fOhm_m2": {"r²SCAN": 0.143, "PBEsol": 0.14, "LAK": 0.139, "PBEsol+SOC": 0.152}, "added_as_percent_of_the_clean": {"r²SCAN": 19, "PBEsol": 19, "LAK": 17, "PBEsol+SOC": 20}, "agreement": "All 4 methods with a value have it raise the resistance, by 17% to 20%.", "in_r²SCAN": {"guest's_neighbours_within_1.25_times_its_shortest_bonds_A": {"Ir": [2.66, 2.67, 2.72, 2.76, 2.76, 2.82, 2.83, 2.87, 2.92, 2.92, 3.04, 3.04]}, "widening_over_the_clean_boundary_A": 0.07, "grains'_slide_from_the_start_A": 0.38, "largest_change_in_a_distance_under_3.5_A_from_the_start_A": 0.25, "guest's_Bader_charge_e": 1.65}, "notes_on_the_results": {"doubts": ["From its start at the searched site the grains slid by 0.4 Å, and neighbours' distances changed by up to 0.2 Å. So the boundary has changed its form, and the added resistance includes that.", "In r²SCAN and PBEsol and LAK and PBEsol+SOC this cell or the clean one lacks the second, refined self-consistent run, so their difference is less sure."]}}], "the_boundary": {"about": "In r²SCAN, for the clean boundary in the periodic bicrystal. A bond joins atoms within 3.28 Å. An atom is disturbed if its neighbours lie, as a root mean square, over a tenth of the shortest bond from their places in either grain.", "lattice_constants_A": [3.845, 3.845, 3.845], "energy_J_m2": 1.521, "excess_volume_A3_per_A2": 0.28, "repeat's_area_A2": 27.7, "the_boundary's_plane_is": "a glide plane", "disturbed_atoms_per_nm2": 36.2, "net_bonds_missing_per_nm2": 28.9, "shortest_distances_A": {"bicrystal": {"Ir–Ir": 2.52}, "bulk": {"Ir–Ir": 2.72}}}, "structure_at_3.62_guests_per_nm2": {"guest's_place_among_the_atoms_between_counted_from_0": 14, "repeat_in_the_plane_A": [[4.4398, 4.1531, 0.0], [-2.2199, 4.1531, 0.0]], "lower_crystal": {"fills_the_heights_below_A": 3.223, "vectors_A": [[-2.2199, 4.1531, 0.0], [-4.4398, -4.1531, 0.0], [0.0, -2.6698, 0.5138]], "atoms_A": [["Ir", -0.554, 2.815, 6.563]]}, "atoms_between_A": [["Ir", 1.663, 2.226, 3.474], ["Ir", -0.56, 3.704, 3.997], ["Ir", -0.552, 1.044, 4.518], ["Ir", 1.663, 6.676, 5.022], ["Ir", 1.662, 4.01, 5.52], ["Ir", -0.55, 5.49, 6.039], ["Ir", -0.55, 2.809, 6.571], ["Ir", 3.887, 4.304, 7.073], ["Ir", 1.641, 5.769, 7.596], ["Ir", 1.676, 3.108, 8.1], ["Ir", -0.523, 4.602, 8.632], ["Ir", -0.546, 1.922, 9.141], ["Ir", 1.728, 7.576, 9.614], ["Ir", 1.659, 4.927, 10.102], ["Mg", 1.641, 2.286, 10.899], ["Ir", -0.601, 3.793, 11.17], ["Ir", 3.638, 4.859, 11.769], ["Ir", 1.756, 6.574, 12.182], ["Ir", 0.18, 2.533, 13.233], ["Ir", 0.096, 5.093, 13.54], ["Ir", 2.449, 3.718, 13.988], ["Ir", 2.394, 6.34, 14.705], ["Ir", 0.161, 0.721, 15.153], ["Ir", 0.169, 3.411, 15.655], ["Ir", 0.174, 6.077, 16.16], ["Ir", 2.384, 4.57, 16.68], ["Ir", 2.389, 7.258, 17.216], ["Ir", 0.167, 1.622, 17.709], ["Ir", 0.166, 4.297, 18.231], ["Ir", 2.394, 2.807, 18.732], ["Ir", 2.381, 5.473, 19.254], ["Ir", -2.054, 3.995, 19.772], ["Ir", 0.168, 2.508, 20.267], ["Ir", 0.168, 5.18, 20.804], ["Ir", 2.383, 3.696, 21.302], ["Ir", 2.39, 6.368, 21.822]], "upper_crystal": {"fills_the_heights_above_A": 22.079, "vectors_A": [[2.2199, -4.1531, 0.0], [4.4398, 4.1531, 0.0], [0.0, 2.6698, 0.5138]], "atoms_A": [["Ir", 2.391, 5.473, 19.253]]}}, "run_times": ["r²SCAN relaxation between two leads, in our DFT code (64 atoms): 19 s on one H200.", "r²SCAN relaxation of a bicrystal and its third vector, in our DFT code (144 atoms): 20 s on one H100.", "r²SCAN relaxation of a bicrystal and its third vector, in our DFT code (144 atoms): 160 s on 32 vCPUs (AMD EPYC 9755).", "r²SCAN relaxation between two leads, in our DFT code, 2 runs (64 to 192 atoms): 191 to 1,145 s each on 32 vCPUs (Intel Xeon).", "r²SCAN transmission in our DFT code, 2 runs (94 to 282 atoms): 86 to 534 s each on one H100.", "PBEsol transmission in our DFT code, 2 runs (94 to 282 atoms): 64 to 358 s each on one H100.", "LAK transmission in our DFT code, 2 runs (94 to 282 atoms): 83 to 506 s each on one H100.", "PBEsol+SOC transmission in our DFT code, 3 runs (94 to 282 atoms): 226 to 3,258 s each on one H100.", "r²SCAN transmission in our DFT code (94 atoms): 1,528 s on 32 vCPUs (AMD EPYC 9755).", "PBEsol transmission in our DFT code (94 atoms): 1,118 s on 32 vCPUs (AMD EPYC 9755).", "LAK transmission in our DFT code (94 atoms): 661 s on 32 vCPUs (AMD EPYC).", "r²SCAN relaxation of a bicrystal and its third vector, in our DFT code, 2 runs (48 atoms): 71 to 86 s each on 16 vCPUs (AMD EPYC, Intel Xeon 6975P-C)."]}